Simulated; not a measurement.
{"formula": "TlSrF5", "space_group": "C2/c", "property": "effective masses", "method": {"name": "r²SCAN without spin–orbit coupling or phonons, as the bare bands' conductivity masses, averaged over each edge's carriers at 300 K", "program": "The DFT code and BoltzTraP2 26.3.1", "known_error": "In our tests against HSE06 with spin–orbit coupling, r²SCAN's mean masses were 8% off for the electrons of 12 semiconductors and 13% off for the holes of nine, which were mostly too light."}, "notes": ["A carrier's mass is the harmonic mean over directions.", "The distance to the next band is the least at one k-point, among the states within 0.1 eV of the edge.", "Spin–orbit coupling on its heavy atoms can change the masses markedly.", "Values are capped at 50 mₑ. A heavier mass is only rough, and the interpolation's noise can make it far too light.", "Coordinates of k are in the reciprocal axes of the conventional cell.", "The remaining notes are on the crystal's structure and ground state.", "The gap of a halide in r²SCAN is typically 25 to 35% too narrow, by our tests."], "caution": "The crystal's structure or ground state is in some doubt; see the notes after the results.", "values": {"electron_mass_mₑ": 0.78, "electron_masses_by_direction_mₑ": {"normal to the bc plane": 0.73, "along c": 0.78, "along b": 0.83}, "electron_density_of_states_mass_mₑ": 0.76, "effective_density_of_conduction_states_at_300_K_per_cm3": 1.7e+19, "conduction_bottom_at": "Γ", "distance_to_the_next_conduction_band_eV": 1.46, "hole_mass_mₑ": 1.8, "hole_masses_by_direction_mₑ": {"normal to the bc plane": 1.0, "along b": 1.4, "along c": "over 50"}, "hole_density_of_states_mass_mₑ": 6.3, "effective_density_of_valence_states_at_300_K_per_cm3": 4e+20, "valence_top_at": "zone-boundary point k = (0.5, 0.5, 0)", "distance_to_the_next_valence_band_eV": 0.05}, "structure": {"cell": {"a": 9.857, "b": 7.09, "c": 8.39, "beta": 115.16}, "sites": [["Tl", "4a", 0, 0, 0], ["Sr", "4e", 0, 0.4597, 0.25], ["F", "4e", 0, 0.1041, 0.25], ["F", "8f", 0.0075, 0.3059, 0.9707], ["F", "8f", 0.2343, 0.0166, 0.6206]], "relaxed_in": "r²SCAN", "starting_structure": "a calculated one from the Alexandria database"}, "ground_state": {"method": "r²SCAN", "program": "dft", "energy_above_hull_meV_per_atom": 79, "magnetic_order": "none"}, "notes_on_the_results": {"notes": ["Holes, whose edge lies at the zone-boundary point k = (0.5, 0.5, 0): 1.03 mₑ normal to the bc plane, 1.41 along b and 69 along c, with a harmonic mean of 1.77. Their density-of-states mass, with all bands and valleys, is 6.28 mₑ. At the edge's own wavevector, the next band lies 0.27 eV lower. Among the states within 0.1 eV of the edge, that vertical distance falls to about 0.05 eV.", "The remaining notes are on the crystal's structure and ground state.", "The crystal lies 79 meV per atom above another structure of this formula, one built by analogy with a form of BaYF₅, in space group C2/c too but with its atoms arranged differently."]}, "run_times": {"this_property": ["r²SCAN single point with band energies, 5 runs (14 atoms, 45 k-points): from 12 s (bands at 72 k-points) to 25 s (bands at 266 k-points) on 16 vCPUs (Intel Xeon), summing to 1.7 min.", "r²SCAN single point with band energies (14 atoms, 45 k-points, bands at 1 k-point): 6 s on 4 vCPUs (Intel Xeon).", "BoltzTraP2, band interpolation and Boltzmann transport (14 atoms, 4 bands, 591 irreducible k-points): 7 s on 4 vCPUs (Intel Xeon).", "Together these used 28 vCPU-minutes."]}}